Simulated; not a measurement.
{"formula": "FeCoPt", "space_group": "P6_3/mmc", "property": "Bader charges", "method": {"name": "r²SCAN, with Bader's analysis of the density", "program": "our DFT code", "known_error": "In our tests on over 100 crystals, our DFT code's and VASP's mean charges of an element differed by 0.01 e in the median, and by about 0.3 e at most, in perchlorates, where our DFT code's match a calculation with all the electrons."}, "notes": ["A Bader charge is not an oxidation state: in a salt it's usually smaller, and in an alloy it also counts how the atoms share the space.", "Our own script averages the atoms' charges, and gives any maximum of the density on a bond between two like atoms of a non-metal or metalloid to those atoms.", "Electrons between the atoms, as in an electride, count as an atom's unless the density has a maximum there.", "The values leave out spin–orbit coupling.", "The remaining notes are on the crystal's structure and ground state.", "r²SCAN puts the magnetic metals Cr, Fe and Co too low in energy beside many of their compounds, so one that has been made can seem unstable, most of all where that element is among its competing phases.", "r²SCAN can give a metal moments that are too large, or that the real one lacks, and can choose the wrong order."], "caution": "The crystal's structure or ground state is in some doubt; see the notes after the results.", "values": {"mean_charges_e": {"Fe": 0.63, "Co": 0.22, "Pt": -0.85}, "mean_basin_volumes_Å3": {"Fe": 10.1, "Co": 10.8, "Pt": 17.7}}, "structure": {"cell": {"a": 4.128, "c": 5.229}, "sites": [["Fe", "2c", "1/3", "2/3", 0.25], ["Co", "2d", "1/3", "2/3", 0.75], ["Pt", "2a", 0, 0, 0]], "relaxed_in": "r²SCAN", "starting_structure": "a calculated one from the Alexandria database"}, "ground_state": {"method": "r²SCAN", "program": "our DFT code", "energy_above_hull_meV_per_atom": 86, "magnetic_order": "ferromagnetic"}, "notes_on_the_results": {"notes": ["The remaining notes are on the crystal's structure and ground state.", "The search of magnetic orders also led to another form, with space group P-3m1 and 13.00 Å³ per atom, which is 19 meV per atom lower, and which the energy above the hull doesn't count."]}, "run_times": {"this_property": ["Our DFT code, r²SCAN single point with Bader charges (6 atoms, 1,440 k-points, spin-polarised): 98 s on 4 vCPUs (Intel Xeon)."]}}